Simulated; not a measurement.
{"material": "amorphous Si₅₄Al₃₁Zr₈Ca₇ oxynitride with 48% N", "family": "silicate glasses and oxynitrides", "design": {"base": "Si", "second": "Al", "second_percent": 31, "third": "Ca", "third_percent": 7, "fourth": "Zr", "fourth_percent": 8, "nitrogen": 48}, "nominal_atomic_percent": {"Al": 12.75, "Ca": 2.88, "N": 28.26, "O": 30.61, "Si": 22.21, "Zr": 3.29}, "method": "The learned potential PET-MAD-S 1.6 cooled 6 melts of about 101 atoms (starting temperature 3700 to 4000 K) at 82 to 88 K/ps, with its pressure corrected to DFT's, to 45% of their starting temperature, and then to 300 K in a few ps. r²SCAN+rVV10 then relaxed each glass's atoms and volume at 0 K. Springs kept the hot anions from pairing. So fast a quench leaves more disorder than a real glass has, and the composition may really crystallise or unmix. VASP then calculated the cells in r²SCAN+rVV10 at one k-point, without spin. A cell counts as relaxed if no force is over 0.15 eV/Å. A learned potential proposes how the ions follow a strain or a field, and directions in which it slides are pinned. That can leave one cell's modulus a fifth too high. The moduli are Voigt's averages, an upper bound. Neighbours are counted within 1.32 times the cation's usual distance to its three nearest anions, and their means are over the cations. The mean bond length averages each kind of bond's median. The formation energy is from the elements' crystals and molecules, whose runs had their own cutoff and k-meshes, with no correction. The electrons' responses are plain r²SCAN's. The spectrum is of independent electrons on a finer mesh, with the empty bands raised by HSE06's shift. Tauc's line is fitted where α is 30,000 to 200,000 per cm, and no gap is given where it ends well below the cells' lowest transitions. The index is at 633 nm, from ε∞ in a finite field, with that spectrum's dispersion.", "check_against_measurements": {"summary": "Against measurements on dense films and bulk glasses of oxides and oxynitrides, this method's mean error, and its root-mean-square error in a change, were: density 1% low and 5% (45 cases); Young's modulus 18% low and 21% (29 cases); index 1% high and 3% (34 cases); dielectric constant κ 3% low and 37% (76 cases); Tauc gap 13% low and 23% (31 cases, and 1 with no value). Over amorphous materials of all sorts, they were 1% high and 2% for 50 bond lengths, and 1% high and 13% for 53 coordination numbers. No formation energy or thermal conductivity was compared.", "properties": {"density": {"bar": "met", "least_change_taken_as_resolved": "12%"}, "Young's modulus": {"bar": "missed, with an error in a change of 21% (23% among films), against a bar of 11% and 64% for predicting no change", "least_change_taken_as_resolved": "26%"}, "refractive index": {"bar": "missed, with an error in a change of 4.1% among films, against a bar of 3.5% and 19% for predicting no change", "least_change_taken_as_resolved": "7%"}, "dielectric constant κ": {"bar": "missed, with an error in a change of 37% (45% among films), against a bar of 15% and 90% for predicting no change", "least_change_taken_as_resolved": "45%"}, "Tauc gap": {"bar": "missed, with an error in a change of 23%, against a bar of 9% and 39% for predicting no change", "least_change_taken_as_resolved": "26%"}, "mean bond length": {"bar": "missed, with an error in a change of 2.7% among films, against a bar of 2% and 22% for predicting no change", "least_change_taken_as_resolved": "4%"}, "mean coordination number": {"bar": "missed, with an error in a change of 13% (15% among films), against a bar of 10% and 69% for predicting no change", "least_change_taken_as_resolved": "17%"}}}, "density_g_per_cm3": {"mean": 3.129, "standard_error": 0.034, "cells": 6}, "youngs_modulus_gpa": {"mean": 152.308, "standard_error": 6.207, "cells": 6}, "refractive_index": {"mean": 1.869, "standard_error": 0.013, "cells": 4}, "static_dielectric_constant": {"mean": 9.167, "standard_error": 0.274, "cells": 4}, "tauc_gap_ev": {"mean": 4.058, "standard_error": 0.186, "cells": 4}, "mean_coordination": {"mean": 4.402, "standard_error": 0.039, "cells": 6}, "mean_bond_length_angstrom": {"mean": 1.875, "standard_error": 0.006, "cells": 6}, "formation_energy_ev_per_atom": {"mean": -2.17, "standard_error": 0.01, "cells": 6}, "reuss_lower_bound_on_youngs_modulus_gpa": 144.182, "neighbours": {"Al": {"N": {"number": 2.026, "median_distance_angstrom": 1.865}, "O": {"number": 2.143, "median_distance_angstrom": 1.806}}, "Ca": {"N": {"number": 2.889, "median_distance_angstrom": 2.563}, "O": {"number": 3.722, "median_distance_angstrom": 2.49}}, "N": {"Al": {"number": 0.912, "median_distance_angstrom": 1.865}, "Ca": {"number": 0.304, "median_distance_angstrom": 2.563}, "Si": {"number": 1.877, "median_distance_angstrom": 1.722}, "Zr": {"number": 0.322, "median_distance_angstrom": 2.179}}, "O": {"Al": {"number": 0.892, "median_distance_angstrom": 1.806}, "Ca": {"number": 0.362, "median_distance_angstrom": 2.49}, "Si": {"number": 1.173, "median_distance_angstrom": 1.653}, "Zr": {"number": 0.341, "median_distance_angstrom": 2.136}}, "Si": {"N": {"number": 2.396, "median_distance_angstrom": 1.722}, "O": {"number": 1.619, "median_distance_angstrom": 1.653}}, "Zr": {"N": {"number": 2.75, "median_distance_angstrom": 2.179}, "O": {"number": 3.15, "median_distance_angstrom": 2.136}}}, "spectrum": {"note": "Near and below the gap it includes the defect states that so fast a quench leaves.", "photon_energy_ev": [3.1, 3.6, 4.1, 4.6, 5.1, 5.6, 6.1, 6.6, 7.1], "epsilon_2": [0.0, 0.005, 0.028, 0.093, 0.329, 0.638, 0.916, 1.288, 1.725]}, "notes_on_the_results": {"remarks": ["HSE06's highest filled and lowest empty levels at Γ, which may be a defect's, lie 3.94, 3.52, 4.14, 4.18 eV apart in the cells. It puts the six levels on each side of the gap 0.99 eV further apart, on average, than r²SCAN does.", "Tauc's line is fitted to the cells' mean r²SCAN spectrum of independent electrons, raised by that much, where α is 30,000 to 200,000 cm⁻¹. α first reaches 10,000 cm⁻¹ at 4.60 eV and 100,000 cm⁻¹ at 5.80 eV.", "The cells' own indices are 1.851, 1.908, 1.853, 1.865, and those cells' mean density is 3.114 g/cm³."]}, "run_times": ["melt and quench on the learned potential PET-MAD-S 1.6 (with VASP's single points, to correct its pressure), 6 runs (97 to 102 atoms): 3,071 to 6,749 s each on 4 vCPUs (AMD EPYC, Intel Xeon).", "r²SCAN+rVV10 relaxation in VASP, 6 runs (97 to 102 atoms): 285 to 573 s each on 16 vCPUs (AMD EPYC).", "r²SCAN response to a field in VASP, 4 runs (97 to 102 atoms): 928 to 1,617 s each on 16 vCPUs (AMD EPYC).", "r²SCAN+rVV10 force constants in VASP, 4 runs (97 to 102 atoms): 465 to 506 s each on 16 vCPUs (AMD EPYC).", "r²SCAN+rVV10 elastic constants in VASP, 6 runs (97 to 102 atoms): 695 to 1,427 s each on 16 vCPUs (AMD EPYC).", "HSE06 levels in VASP, 4 runs (97 to 102 atoms): 126 to 212 s each on 16 vCPUs (AMD EPYC, Intel Xeon).", "r²SCAN optical spectrum in VASP, 4 runs (97 to 102 atoms): 449 to 605 s each on 16 vCPUs (AMD EPYC)."]}